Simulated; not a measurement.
{"formula": "Ti6FeIr", "space_group": "I4/mmm", "property": "orbital make-up of the electronic states", "method": {"name": "r²SCAN, with Löwdin's projections of the states", "program": "our DFT code", "known_error": "In our tests on 61 crystals, our DFT code and VASP agreed within 0.05 eV on a centre and 1 point on a share nine times in ten, but another choice of orbitals often changes a share by 10 to 60% of itself, and typically moves a centre by 0.1 eV, or by 0.3 for an early metal's d and 0.7 for a metal's p."}, "notes": ["Our DFT code projects the states on free atoms' orbitals, made orthogonal by Löwdin's method, and our own script averages over energy, so counts and shares are approximate.", "A shell's centre is the mean energy of the middle 80% of its filled states, over all its element's atoms, and its marks are the means around their 10% and 90% points. Its count includes its share of the bonds, so a formally empty shell has one too.", "Energies are from the Fermi level, and states are counted down to −12 eV, or −17 for Ti 3d. A shell may have gaps between its marks, so its centre is a mean and needn't be a level. Weight in a distant band can pull a mark far out, and the centre too.", "Densities of states are of both spins, and are converged to about 5%, except beside narrow peaks and in dips. Those at the Fermi level are averaged over about 0.1 eV, so beside a steep edge they take in its tail.", "The rest of the states lies in shells that aren't named, such as most elements' outer s, or in no orbital, as between the atoms. Most metals' empty p shells aren't projected on, so their neighbours' counts and shares take in part of that weight.", "These states are calculated without spin–orbit coupling, which would split Ir 5d.", "The remaining notes are on the crystal's structure and ground state.", "r²SCAN puts the magnetic metals Cr, Fe and Co too low in energy beside many of their compounds, so one that has been made can seem unstable, most of all where that element is among its competing phases.", "r²SCAN can give a metal moments that are too large, or that the real one lacks, and can choose the wrong order."], "caution": "The crystal's structure or ground state is in some doubt; see the notes after the results.", "values": {"filled_shells": {"Ti 3d": {"electrons_per_atom": 2.9, "centre_eV": -1.41, "lower_mark_eV": -3.7, "upper_mark_eV": -0.3}, "Fe 3d": {"electrons_per_atom": 6.9, "centre_eV": -1.76, "lower_mark_eV": -3.4, "upper_mark_eV": -0.6}, "Ir 5d": {"electrons_per_atom": 8.0, "centre_eV": -3.81, "lower_mark_eV": -4.5, "upper_mark_eV": -2.0}}, "states_at_the_fermi_level_per_eV_per_atom": 1.13, "mean_states_per_eV_per_atom_in_ranges_from_the_fermi_level": {"−1.5 to 0 eV": 1.29, "−0.3 to 0 eV": 1.1, "0 to 0.3 eV": 1.1, "0 to 1.5 eV": 1.02}, "shares_at_the_fermi_level_percent": {"Ti 3d": 76, "Fe 3d": 6, "Ir 5d": 2, "the rest": 16}, "states_at_the_fermi_level_per_eV_per_atom_of_its_element": {"Ti 3d": 1.14, "Fe 3d": 0.56, "Ir 5d": 0.22}}, "structure": {"cell": {"a": 4.33, "c": 13.361}, "sites": [["Ti", "4e", 0, 0, 0.2482], ["Ti", "8g", 0, 0.5, 0.1129], ["Fe", "2a", 0, 0, 0], ["Ir", "2b", 0, 0, 0.5]], "relaxed_in": "r²SCAN", "starting_structure": "a calculated one from the Alexandria database"}, "ground_state": {"method": "r²SCAN", "program": "our DFT code", "energy_above_hull_meV_per_atom": 61, "magnetic_order": "antiferromagnetic"}, "notes_on_the_results": {"notes": ["Within 1.5 eV of the Fermi level the density of states, per eV and atom and averaged over about 0.1 eV, is highest (1.89) at −0.75 eV. It stays above half of that from −1.28 to +0.33 eV. Within 1.5 eV of the Fermi level it is lowest (0.59) at +0.55 eV.", "The remaining notes are on the crystal's structure and ground state.", "In its magnetic order, a distortion shifts atoms by up to 0.02 Å, which is averaged out in the structure that is given."]}, "run_times": {"this_property": ["Our DFT code, r²SCAN single point with density of states (32 atoms, 192 k-points, 675-point k-mesh for the density of states, spin-polarised): 3.3 min on 16 vCPUs (AMD EPYC)."]}}